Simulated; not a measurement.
{"formula": "Sr2MgIr2Ga", "space_group": "Ibam", "property": "orbital make-up of the electronic states", "method": {"name": "r²SCAN, with Löwdin's projections of the states", "program": "our DFT code", "known_error": "In our tests on 61 crystals, our DFT code and VASP agreed within 0.05 eV on a centre and 1 point on a share nine times in ten, but another choice of orbitals often changes a share by 10 to 60% of itself, and typically moves a centre by 0.1 eV, or by 0.3 for an early metal's d and 0.7 for a metal's p."}, "notes": ["Our DFT code projects the states on free atoms' orbitals, made orthogonal by Löwdin's method, and our own script averages over energy, so counts and shares are approximate.", "A shell's centre is the mean energy of the middle 80% of its filled states, over all its element's atoms, and its marks are the means around their 10% and 90% points. Its count includes its share of the bonds, so a formally empty shell has one too.", "Energies are from the Fermi level, and states are counted down to −12 eV, or −17 for Ga 4s and Ga 4p. A shell may have gaps between its marks, so its centre is a mean and needn't be a level. Weight in a distant band can pull a mark far out, and the centre too.", "Densities of states are of both spins, and are converged to about 5%, except beside narrow peaks and in dips. Those at the Fermi level are averaged over about 0.1 eV, so beside a steep edge they take in its tail.", "The rest of the states lies in shells that aren't named, such as most elements' outer s, or in no orbital, as between the atoms. Most metals' empty p shells aren't projected on, so their neighbours' counts and shares take in part of that weight.", "The empty d shell of Sr is projected on for the shares, and not for the counts.", "The d shell of Sr is wide enough to take in part of the neighbours' states, so its weight at the Fermi level can be too high.", "These states are calculated without spin–orbit coupling, which would split Ir 5d."], "structure": {"cell": {"a": 6.099, "b": 14.653, "c": 6.186}, "sites": [["Sr", "8j", 0.2494, 0.328, 0], ["Mg", "4a", 0, 0, 0.25], ["Ir", "8j", 0.2299, 0.5976, 0], ["Ga", "4b", 0.5, 0, 0.25]], "relaxed_in": "r²SCAN", "starting_structure": "a calculated one from the Alexandria database"}, "values": {"filled_shells": {"Ir 5d": {"electrons_per_atom": 8.6, "centre_eV": -1.8, "lower_mark_eV": -3.1, "upper_mark_eV": -1.1}, "Ga 4s": {"electrons_per_atom": 1.4, "centre_eV": -6.47, "lower_mark_eV": -8.4, "upper_mark_eV": -1.4}, "Ga 4p": {"electrons_per_atom": 2.2, "centre_eV": -3.5, "lower_mark_eV": -5.8, "upper_mark_eV": -1.4}}, "states_at_the_fermi_level_per_eV_per_atom": 0.25, "mean_states_per_eV_per_atom_in_ranges_from_the_fermi_level": {"−1.5 to 0 eV": 1.0, "−0.3 to 0 eV": 0.4, "0 to 0.3 eV": 0.25, "0 to 1.5 eV": 0.46}, "shares_at_the_fermi_level_percent": {"Sr 4d": 31, "Ir 5d": 27, "Ga 4p": 8, "Ga 4s": 4, "the rest": 30}, "states_at_the_fermi_level_per_eV_per_atom_of_its_element": {"Sr 4d": 0.23, "Ir 5d": 0.2, "Ga 4s": 0.064, "Ga 4p": 0.12}}, "ground_state": {"method": "r²SCAN", "program": "our DFT code", "energy_above_hull_meV_per_atom": 51, "magnetic_order": "none"}, "notes_on_the_results": {"notes": ["Within 1.5 eV of the Fermi level the density of states, per eV and atom and averaged over about 0.1 eV, is highest (3.80) at −1.40 eV. It stays above half of that from −1.73 to −1.23 eV, which reaches beyond those 1.5 eV. Within 1.5 eV of the Fermi level it is lowest (0.20) at −1.05 eV."]}, "run_times": {"this_property": ["Our DFT code, r²SCAN single point with density of states, 2 runs (12 atoms, 7×7×7 k-mesh, 12×12×12 k-mesh for the density of states): 46 to 53 s each on 16 vCPUs (AMD EPYC).", "Of these, the runs added for the analysis of the shells (methods run: r²SCAN) used 12 vCPU-minutes.", "Of these, the runs added for the analysis of the Fermi level (methods run: r²SCAN) used 14 vCPU-minutes.", "A calculation may also rest on runs that weren't added for it."]}}